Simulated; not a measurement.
{"formula": "Ba3Sn2As4", "space_group": "P2_1/c", "property": "refractive index and optical absorption", "method": {"name": "r²SCAN+rVV10 by independent particles, moved to HSE06's gap, without excitons, local fields, phonons or spin–orbit coupling", "program": "dft", "known_error": "In our tests on 54 crystals with direct gaps over 1.2 eV, it missed the refractive index measured below the gap by 3% on average, while Abbe numbers were about a quarter too high, and absorption near the edge was often only half the measured."}, "notes": ["The onsets share the error of HSE06's gap. In our tests on 150 semiconductors to which it gave 1 to 4 eV, HSE06 missed the measured gap by 0.3 eV on average, and was up to about 1 eV too narrow in ionic ones."], "caution": "The crystal's structure or ground state is in some doubt; see the notes after the results.", "structure": {"cell": {"a": 8.075, "b": 19.899, "c": 7.948, "beta": 112.35}, "sites": [["Ba", "4e", 0.2116, 0.1827, 0.0083], ["Ba", "4e", 0.2588, 0.0646, 0.5122], ["Ba", "4e", 0.2623, 0.5604, 0.5068], ["Sn", "4e", 0.2097, 0.6231, 0.0239], ["Sn", "4e", 0.3154, 0.7416, 0.8996], ["As", "4e", 0.0004, 0.5539, 0.7496], ["As", "4e", 0.0357, 0.6827, 0.2153], ["As", "4e", 0.4881, 0.1999, 0.7852], ["As", "4e", 0.4978, 0.5645, 0.246]], "relaxed_in": "r²SCAN+rVV10", "starting_structure": "a measured one from the Crystallography Open Database"}, "values": {"refractive_index_at_long_wavelengths": 3.17, "electronic_permittivity": 10.0, "refractive_index_at_589_nm": 3.74, "refractive_index_at_589_nm_by_polarisation": {"at 28° from a": 3.56, "along b": 3.72, "at 51° from c": 3.93}, "birefringence_at_long_wavelengths": 0.154, "birefringence_at_589_nm": 0.373, "abbe_number": null, "onset_of_direct_absorption_at_1_per_μm_eV": 1.51, "onset_above_band_gap_eV": 0.22, "onset_of_direct_absorption_at_10_per_μm_eV": 1.79, "direct_absorption_at_589_nm_per_μm": 20, "efficiency_of_an_ideal_solar_cell_0.5_μm_thick_by_direct_absorption_percent": 26.3}, "ground_state": {"method": "r²SCAN+rVV10", "program": "dft", "energy_above_hull_meV_per_atom": 0, "magnetic_order": "none"}, "notes_on_the_results": {"notes": ["Every transition is moved up by 0.31 eV, which makes the least direct gap 1.38 eV, as in HSE06. The band gap in HSE06 is 1.29 eV, and without phonons nothing is absorbed between the two.", "The transition across r²SCAN+rVV10's least direct gap, at Γ, is forbidden or nearly so: its Kane energy 2|p|²/m is under 0.01 eV. The first transition at that point whose mean Kane energy is 1 eV or more lies 0.54 eV higher.", "The polarisations' onsets lie close together: their spread, from where one reaches 1 per μm to where all do, is 0.05 eV.", "Up to 8 eV, the mean ε₂, smoothed, has a peak of 12 at 4.0 eV.", "Light of 589 nm lies above the direct gap, so the index there is the real part of a complex one, which we haven't tested and which can change fast with the wavelength. The mean index doesn't rise from 656 nm to 486, where it is 4.03 and 3.47, so it has no Abbe number.", "Sunlight (AM1.5G) offers 36.0 mA/cm² above the band gap of 1.29 eV, of which a film 500 nm thick on a mirror, with no reflection at its front, absorbs 28.9 by direct transitions. With only the radiative loss of a perfect absorber with that gap, a film's efficiency would be 26.3%.", "The remaining notes are on the crystal's structure and ground state.", "Learned potentials relaxed some other structures of this formula and put them higher, and DFT didn't calculate them, so one may still be lower.", "At its size, the gap in r²SCAN+rVV10 is typically 20 to 40% too narrow, by our tests, and can be under half the real one."]}, "run_times": {"this_property": ["HSE06 single point with band energies (36 atoms, 6 k-points, bands at 7 k-points): 1.9 min on 32 vCPUs (AMD EPYC).", "r²SCAN+rVV10 single point with independent-particle optics, 2 runs (36 atoms, 30 k-points): 1.8 min (1 k-point for the optics, 118 empty bands) and 60 min (262 empty bands) on 16 vCPUs (AMD EPYC).", "Together these used 17 vCPU-hours."]}}